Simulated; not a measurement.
{"formula": "Hf0.75Mo0.25O2", "space_group": "P2_1/c", "property": "random alloy", "of": {"alloy": "Hf1-xMoxO2", "x": 0.25}, "method": {"name": "r²SCAN on a special quasirandom cell of 48 atoms, at 0 K and without the entropy of mixing; the gap is HSE06's without spin–orbit coupling, from that cell's highest filled level to its lowest empty one", "program": "The DFT code, and icet 4.0 for the arrangement", "known_error": "In our one test on a magnet of a 4d or 5d metal HSE06's gap was about 2 eV wider than the measured one, and in 44 magnetic insulators of 3d metals it missed by 0.7 eV on average."}, "notes": ["The gap is that of one small arrangement, whose outermost levels may lie on a few atoms, so it can differ in a larger cell.", "Without a U, r²SCAN's gap in a compound with moments on an open d shell can be several times too narrow, or missing.", "r²SCAN can choose the wrong magnetic order for an end member, or give one to a crystal that really has none.", "The cell holds only 4 Mo atoms, so it is a rough stand-in for a random alloy.", "The distances are means over each shared site's 7 nearest atoms.", "The formation energy is relative to hcp Hf, bcc Mo and O₂ molecules."], "structure": {"cell": {"a": 5.1, "b": 5.138, "c": 5.274, "beta": 100.33}, "sites": [[{"Hf": 0.75, "Mo": 0.25}, "4e", 0.2232, 0.0427, 0.2945], ["O", "4e", 0.0516, 0.7428, 0.5158], ["O", "4e", 0.4354, 0.1726, 0.6501]], "relaxed_in": "r²SCAN", "starting_structure": "one between the relaxed HfO2 and MoO2, both begun in the structure of HfO2, which is a measured one from the Crystallography Open Database"}, "values": {"band_gap_eV": 2.58, "mixing_energy_meV_per_atom": 13.1, "interaction_parameter_eV_per_shared_site": 0.209, "formation_energy_eV_per_atom": -3.322, "net_spin_moment_μB_per_atom": 0.0, "mean_sizes_of_spin_moments_in_atomic_spheres_μB": {"Mo": 1.04}, "density_g_per_cm3": 9.28, "volume_Å3_per_atom": 11.33, "volume_above_vegards_law_percent": 0.3, "mean_nearest_neighbour_distances_Å": {"Hf–O": 2.14, "Mo–O": 2.11}}, "ground_state": {"method": "r²SCAN", "program": "dft", "energy_above_hull_meV_per_atom": 56}, "notes_on_the_results": {"notes": ["Among measured and predicted phases the hull is of HfO2 (P2_1/c) and another form of MoO2 (P2_1/c), and lies 43 meV per atom below the end members in this structure, from which the mixing energy is taken.", "The cell's spins were started in the antiferromagnetic order that was found for MoO2. No other start was tried, so a lower state may exist, and a real alloy's spins may be disordered. The mixing energy is taken from each end member's own lowest state, which for HfO2 has no moments.", "The structure is the supercell's average, in HfO2's symmetry, and the atoms lie up to 0.07 Å from its sites. A learned potential took the relaxation's first steps, and DFT finished it."]}, "run_times": {"this_property": ["r²SCAN single point, 3 runs (12 atoms): from 9 s (48 k-points) to 20 s (280 k-points) on 4 vCPUs (Intel Xeon), summing to 43 s.", "r²SCAN relaxation (12 atoms, 72 k-points, 6 steps): 15 s on 4 vCPUs (Intel Xeon).", "r²SCAN single point with band energies (12 atoms, 72 k-points, bands at 147 k-points): 8 s on 16 vCPUs (Intel Xeon).", "r²SCAN single point with band energies, 3 runs (12 atoms, 72 k-points): from 9 s (bands at 10 k-points) to 12 s (bands at 11 k-points) on 4 vCPUs (Intel Xeon), summing to 32 s.", "r²SCAN+SOC single point with band energies (12 atoms, 48 k-points, bands at 15 k-points): 9 s on 16 vCPUs (Intel Xeon).", "The learned potential PET-MAD, first guess at the structure, which DFT may not use (12 atoms): 16 s on 4 vCPUs (Intel Xeon).", "r²SCAN single point, 19 runs (12 atoms): from 8 s (90 k-points, light settings) to 41 s (126 k-points, spin-polarised, light settings) on 4 vCPUs (Intel Xeon), summing to 6.4 min.", "r²SCAN single point, 19 runs: from 7 s (12 atoms, 126 k-points, spin-polarised, light settings) to 4.6 min (48 atoms, 80 k-points, spin-polarised) on 16 vCPUs (Intel Xeon), summing to 8.0 min.", "r²SCAN relaxation, 8 runs: from 9 s (12 atoms, 80 k-points, spin-polarised, 2 steps) to 2.8 min (48 atoms, 36 k-points, spin-polarised, 6 steps) on 16 vCPUs (Intel Xeon), summing to 4.8 min.", "r²SCAN single point with band energies, 6 runs (spin-polarised): from 14 s (12 atoms, 300 k-points, bands at 15 k-points) to 6.9 min (48 atoms, 80 k-points, bands at 98 k-points) on 16 vCPUs (Intel Xeon), summing to 13 min.", "The learned potential PET-OMat, relaxations of the shaken end members, with the choice of their supercell (48 atoms): 33 s on 4 vCPUs (Intel Xeon).", "icet and the learned potential PET-OMat, search for a special quasirandom structure, and its relaxation to start DFT from (48 atoms): 29 s on 4 vCPUs (Intel Xeon).", "HSE06 single point with band energies (48 atoms, 12 k-points, bands at 1 k-point, spin-polarised): 2.6 min on 32 vCPUs (Intel Xeon).", "Together these used 9.0 vCPU-hours.", "Of these, the runs added for a random alloy's supercell (methods run: r²SCAN, a learned potential, HSE06) used 9.0 vCPU-hours.", "A calculation may also rest on runs that weren't added for it.", "Its runs, timed or not, include those on its pure end members."]}}